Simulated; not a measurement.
{"formula": "Ag4AuZn2", "space_group": "Pbam", "property": "relaxed structure and formation energy", "method": {"name": "r²SCAN", "program": "dft", "known_error": "On alloys and other crystals with few anions or none in our tests, it missed measured formation enthalpies by 0.05 eV per atom and volumes by 1.5% on average. Its competing phases and elements may have used any of our builds. Put on one zero, their energies agreed within 0.13 meV per atom in nine of ten, but about one magnetic run in fifty ended in another state."}, "notes": ["A learned potential took the relaxation's first steps, and DFT finished it. No distortion of lower symmetry was looked for, except any that an order of spins or orbitals brings, so the crystal may be unstable against one.", "The values with spin–orbit coupling rest on a further run, with no atom moved. All the others leave it out.", "The hull is built from a list of measured and predicted phases of these elements, in the same method. Most of those were relaxed by a learned potential and then loosely by DFT, which in a few left the potential's cell as it was.", "In our tests the cohesive energies of 22 transition metals missed by 0.4 eV per atom on average, and a compound carries its elements' errors in proportion.", "The states at the Fermi level are averaged over about 0.1 eV.", "A label such as Ag1 counts that element's sites, in the structure's order.", "The formation energy is relative to fcc Ag, fcc Au and hcp Zn.", "Our list of phases has no other structure of this formula, so none was compared."], "caution": "Some of these results are doubtful; see the notes after them.", "structure": {"cell": {"a": 5.36, "b": 10.332, "c": 4.265}, "sites": [["Ag", "4g", 0.0247, 0.3586, 0], ["Ag", "4h", 0.1335, 0.8037, 0.5], ["Au", "2a", 0, 0, 0], ["Zn", "4h", 0.2219, 0.5489, 0.5]], "relaxed_in": "r²SCAN", "before_relaxation": {"source": "a calculated one from the Alexandria database", "space_group": "P2_1/c", "cell": {"a": 5.067, "b": 9.407, "c": 5.214, "beta": 95.06}, "sites": [["Ag", "4e", 0.0945, 0.1772, 0.4648], ["Ag", "4e", 0.457, 0.6474, 0.3696], ["Au", "2a", 0, 0, 0], ["Zn", "4e", 0.353, 0.5829, 0.8594]]}}, "values": {"formation_energy_eV_per_atom": -0.02, "energy_above_hull_meV_per_atom": 71, "cohesive_energy_eV_per_atom": 2.57, "band_gap_eV": 0.0, "states_at_fermi_level_per_eV_per_atom": 0.28, "unenhanced_sommerfeld_coefficient_mJ_per_K2_per_mol_of_atoms": 0.67, "density_g_per_cm3": 10.67, "volume_Å3_per_atom": 16.87, "magnetic_order": "none", "formation_energy_with_spin_orbit_eV_per_atom": -0.021, "band_gap_with_spin_orbit_eV": 0.0, "states_at_fermi_level_with_spin_orbit_per_eV_per_atom": 0.29, "dimensions_of_bonding": 3, "is_polar": false, "nearest_neighbours_Å": {"Zn–Zn": 2.58, "Ag–Zn": 2.65, "Au–Zn": 2.65}, "neighbours": {"Ag1": "4 Zn (2 at 2.68 and 2 at 3.09 Å), 5 Ag (2 at 2.84, 2 at 2.87 and 1 at 2.93 Å) and 2 Au at 2.94 and 3.17 Å", "Ag2": "3 Zn (1 at 2.65, 1 at 2.67 and 1 at 2.68 Å), 6 Ag (2 at 2.84, 2 at 2.87 and 2 at 2.90 Å) and 2 Au at 3.03 Å", "Au": "4 Zn at 2.65 Å and 8 Ag (2 at 2.94, 4 at 3.03 and 2 at 3.17 Å)", "Zn": "1 Zn at 2.58 Å, 7 Ag (5 at 2.65 to 2.68 and 2 at 3.09 Å) and 2 Au at 2.65 Å"}, "lowest_mixture_of_other_formulas": [{"formula": "AgAuZn2", "space_group": "Fm-3m", "share_of_atoms": 0.571, "formation_energy_eV_per_atom": -0.158, "structure_is_from": "the Materials Project"}, {"formula": "Ag", "share_of_atoms": 0.429}], "energy_above_that_mixture_meV_per_atom": 71}, "notes_on_the_results": {"notes": ["The crystal's relaxation moved far from the starting structure.", "The crystal's relaxation began in space group P2_1/c with 14 atoms in the primitive cell, and ended within 0.03 Å of the higher symmetry of space group Pbam.", "No lower state came from starting with parallel spins."]}, "run_times": {"relaxation_and_ground_state": ["The learned potential PET-MAD, first guess at the structure, which DFT may not use (14 atoms): 15 s on 4 vCPUs (AMD EPYC).", "r²SCAN single point, 4 runs (14 atoms): from 32 s (144 k-points, light settings) to 61 s (144 k-points, spin-polarised, light settings) on 4 vCPUs (Intel Xeon), summing to 3.1 min.", "r²SCAN single point (14 atoms, 378 k-points): 19 s on 16 vCPUs (Intel Xeon).", "r²SCAN relaxation, 3 runs (14 atoms): from 28 s (168 k-points, 7 steps) to 52 s (378 k-points, 7 steps) on 16 vCPUs (Intel Xeon), summing to 2.2 min.", "r²SCAN single point with band energies (14 atoms, 210 k-points, bands at 195 k-points): 37 s on 16 vCPUs (Intel Xeon).", "r²SCAN single point with density of states (14 atoms, 108 k-points, 864-point k-mesh for the density of states): 31 s on 16 vCPUs (Intel Xeon).", "r²SCAN+SOC single point with density of states (14 atoms, 108 k-points, 864-point k-mesh for the density of states): 1.7 min on 16 vCPUs (Intel Xeon).", "Together these used 98 vCPU-minutes."]}}